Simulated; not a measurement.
{"property": "capture of carriers at a defect's level", "host": "Hf₀.₅Zr₀.₅O₂ in hafnia's polar orthorhombic form, with Hf and Zr in alternate (001) planes", "formula": "HfZrO4", "space_group": "Pc", "defect": "W on a site of Hf next to Y on a site of Hf", "symbol": "W_Hf–Y_Hf", "level": "(-2/-3)", "series": ["Capture at the levels of W_Hf–Y_Hf in Hf₀.₅Zr₀.₅O₂ in hafnia's polar orthorhombic form, with Hf and Zr in alternate (001) planes", "Capture at the (-2/-3) level of W_Hf in Hf₀.₅Zr₀.₅O₂ in hafnia's polar orthorhombic form, with Hf and Zr in alternate (001) planes, alone and with a neighbouring defect", "Capture at the (-2/-3) level of Y_Hf in Hf₀.₅Zr₀.₅O₂ in hafnia's polar orthorhombic form, with Hf and Zr in alternate (001) planes, alone and with a neighbouring defect"], "method": "Every value is calculated by DFT, and not measured, in our plane-wave PAW DFT code. Each is under its method's name: the screened hybrid HSE06; DD-r²SCAN, which is r²SCAN with a share of 1/ε∞ = 0.205 of unscreened exact exchange; the middle-range hybrid HISS; or plain r²SCAN, whose gap is too narrow. The cell has 144 sites, on r²SCAN's lattice, with one mean-value k-point and smooth cutoffs centred on 510 eV (HSE06 and HISS) and 540 eV (DD-r²SCAN and r²SCAN). Each charge's start came from a search of many sites, shapes and spins in r²SCAN and HSE06, on an earlier build. HSE06 relaxed those starts. To find two states that a downhill path joins, one charge's structure is then given the other charge and relaxed. Each method relaxed both states at those spins, and followed each along the line through the minima, with closed shells kept unpolarised. Lower electronic states were searched for at both minima's structures, and not at the other points. The points take a looser SCF tolerance than the default, which moved a test's energy by under 0.2 meV. Where the carrier leaves its orbital on the defect, the difference of the two curves is extended as a straight line. Levels have Kumagai and Oba's correction (Phys. Rev. B 89, 195205), and count from that method's own band edges. The ions beyond the cell are added, as a second vibration that a point charge displaces, to the relaxation energies, Huang–Rhys factors, light, barriers and cross-sections. Cross-sections follow Alkauskas, Yan and Van de Walle (Phys. Rev. B 90, 075202), on each method's anharmonic curves. All take HSE06's electron–phonon coupling with the bands within 26 meV of the edge, uncorrected for the cell's charge, and a point charge's Sommerfeld factor at HSE06's harmonic mean mass. That analysis is by our own code. There is no spin–orbit coupling, dispersion term, vibrational entropy or narrowing of the gap by vibrations.", "lab_check": {"result": "This kind missed most of the marks that were set before it was compared with measurements. Only its levels passed. The figures are HSE06's, mostly for Si, Ge and GaN, and no gate oxide or silicon nitride was checked.", "levels": "Passed in HSE06 and DD-r²SCAN, and missed in the other two. 55 of 57 were found, and missed by 0.13 eV on average (10% of the gap), and by up to 0.67. DD-r²SCAN's missed by 0.13, HISS's by 0.18 and r²SCAN's by 0.28. Differences within a host missed by 0.14 eV, which is 90% of their mean size, though those over 0.2 eV had the right sign in 93% of pairs. The only three in oxides (Ga₂O₃ and ZnO) were all about 0.4 eV too shallow (34 to 71% of their depth). HSE06's gaps of GaN and AlN are 8% too narrow, and the other hybrids' 5 to 16% too wide. Oxides' gaps may be further off.", "relaxation_energies": "Missed. 20 were too large by 0.17 eV on average (53% of the measured mean), as an offset and not a factor, and the other hybrids' were larger still. In GaN about 0.07 eV of that comes from how the measured ones are defined. Changes within a host were good to 28%, and those over 0.1 eV had the right sign in 96% of pairs. Ten phonon energies were 37% too low, largely as they leave out the ions beyond the cell.", "light": "Missed. All 16 energies were too low, by 0.45 eV on average (17%; DD-r²SCAN's missed by 12% and HISS's by 11%) and by up to 1.3 in ZnO, though changes over 0.2 eV within a host all had the right sign. Ten widths in GaN were within 11% on average, but their order was unreliable.", "cross_sections": "Missed badly. 30 of 44 got a value. The 16 that release under three times their relaxation energy were off by a median factor of 10, and by up to 10⁵. The other 14 were off by a median factor of about 6,000, and by up to 10¹⁰ or more, nearly all too low, as were all 7 at attractive centres.", "barriers": "Missed. The cross-sections' own had a value for only 11, which missed by 0.02 eV on average, or as much as their size. Of the 16 classical barriers on the curves, 8 were under 0.1 eV, and the rest were 0.12 to 2.3 eV. So a high barrier or a small cross-section here doesn't show that the real capture is slow."}, "known_error": "A random sample, of 69 levels of 25 defects, was repeated in HSE06 in a cell about twice as large, at one k-point. In gaps over 2 eV the levels moved by 0.3% of the gap on average, the relaxation energies by 1.5% of their mean and the barriers by 5% of theirs. In narrower gaps those were 1.3%, 7% and 27%, the last mostly in a few cases. Cross-sections typically moved under twofold, but at worst by over 10⁵ (in Ge). By the later, fuller set of those repeats, about one in nine distances between the minima, and one in seven Huang–Rhys factors, moved by 10% or more. Searching 26 crossings in all coordinates changed their barriers by about 20% of their mean, and lowered 5 by over 0.1 eV. In a small cell, VASP's HSE06 repeated 172 sums of the two relaxation energies to 0.3% of their mean in the wider gaps, and to 0.5% in the narrower. In one more it ended in another electronic state, and was 55% higher. A barrier that rests on an extended curve is rough. Searching 61 defects again, with three times the random moves, found a lower state at 7 of their 183 stable charges (4%).", "definitions": "Q is the mass-weighted distance along the straight line from the higher charge's minimum (x = 0) to the lower's (x = 1). A charge's relaxation energy is its energy at the other's structure above its own minimum. Its phonon energy is from the cell's curvature along Q about that minimum, and its Huang–Rhys factor counts the phonons in its relaxation. A barrier on the curves is the least classical energy at which the two states meet, with the carrier at its band's edge. Tunnelling or a crossing off the line can make a real activation energy far lower, and a repulsive centre's field adds to it. Marcus's is (released − λ)²/4λ, for the mean relaxation energy λ, where the two are within twofold. A capture is inverted if it releases more than the final charge's relaxation energy. Light's energies are vertical ones, between the level and that band's edge. They're given where they lie in the gap and both charges keep the carrier on the defect, and don't show that it glows. A width is at half height, for a Gaussian. It takes one vibration along the line for all those in the cell, and so is narrower than they would give wherever soft and stiff ones both take part. A cross-section is for direct capture by many phonons alone, into one final structure, and is the coefficient over √(3kT/m), with the density-of-states mass. It leaves out capture through excited or hydrogen-like states, other vibrations, Auger capture and light, so a real one can be far larger. The carrier is taken to be in its band, though many oxides trap holes by themselves. A host's atom between the sites, with an empty site beside it, has sometimes just swung aside by about 1 Å, with its bonds whole. A small v is a vacancy.", "notes_with_values_in_HSE06_unless_they_name_another_method": ["In this host HSE06 traps a hole with no defect, about 0.35 eV from its band's edge. So a defect binds one only by as much as its level is deeper than that.", "Some of these results are doubtful; see the notes after them."], "band_gap_eV": {"HSE06": 5.62, "DD-r²SCAN": 6.33, "HISS": 6.49, "r²SCAN": 4.47}, "level_above_valence_band_eV": {"HSE06": 5.19, "DD-r²SCAN": 5.65, "HISS": 6.09, "r²SCAN": 4.26}, "distance_between_the_minima_u½Å": {"HSE06": 4.71, "DD-r²SCAN": 4.54, "HISS": 4.07, "r²SCAN": 4.95}, "longest_move_of_an_atom_Å": {"HSE06": 0.39, "DD-r²SCAN": 0.37, "HISS": 0.31, "r²SCAN": 0.42}, "part_of_each_relaxation_energy_from_ions_beyond_the_cell_eV": 0.29, "states": [{"charge": -2, "net_spin_μB": 3, "structure_in_HSE06": "One Y lies on a 7-fold site of Hf, with 7 O at 2.16 to 2.37 Å. One W lies 0.33 Å from a 7-fold site of Hf, with 6 O at 2.07 to 2.18 Å. Those two atoms are 3.42 Å apart.", "relaxation_energy_eV": {"HSE06": 1.42, "DD-r²SCAN": 1.42, "HISS": 1.39, "r²SCAN": 1.35}, "phonon_energy_meV": {"HSE06": 22, "DD-r²SCAN": 23, "HISS": 25, "r²SCAN": 21}, "Huang_Rhys_factor": {"HSE06": 54.0, "DD-r²SCAN": 53.0, "HISS": 48.0, "r²SCAN": 54.0}}, {"charge": -3, "net_spin_μB": 2, "structure_in_HSE06": "One Y lies on a 7-fold site of Hf, with 7 O at 2.17 to 2.37 Å. One W lies 0.54 Å from a 7-fold site of Hf, with 6 O at 2.07 to 2.34 Å and 1 Zr at 2.90 Å. Those two atoms are 3.34 Å apart. Of the host's other atoms, these have drawn together: Zr–O from 3.23 to 2.67 Å.", "relaxation_is_a_rough_one_from_an_extended_curve_in": "HSE06, DD-r²SCAN, HISS and r²SCAN", "relaxation_energy_eV": {"HSE06": 1.03, "DD-r²SCAN": 1.06, "HISS": 1.06, "r²SCAN": 1.09}, "phonon_energy_meV": {"HSE06": 22, "DD-r²SCAN": 23, "HISS": 24, "r²SCAN": 20}, "Huang_Rhys_factor": {"HSE06": 37.0, "DD-r²SCAN": 38.0, "HISS": 35.0, "r²SCAN": 43.0}}], "electron_capture": {"reaction": "W_Hf–Y_Hf(-2) + e⁻ → W_Hf–Y_Hf(-3)", "centre": "repulsive", "energy_released_eV": {"HSE06": 0.43, "DD-r²SCAN": 0.68, "HISS": 0.41, "r²SCAN": 0.2}, "barrier_rests_on_an_extended_curve_in": "DD-r²SCAN and r²SCAN", "barrier_on_the_curves_eV": {"DD-r²SCAN": 0.05}, "Marcus's_barrier_eV": {"HSE06": 0.13, "DD-r²SCAN": 0.06, "HISS": 0.14, "r²SCAN": 0.21}, "absorbed_light_that_frees_the_carrier_eV": {"HSE06": 1.85, "DD-r²SCAN": 2.1, "HISS": 1.79, "r²SCAN": 1.56}, "direct_multiphonon_cross_section_at_300_K_cm²": {"HSE06": 2.4e-19, "DD-r²SCAN": 3.7e-18, "HISS": 1.1e-19, "r²SCAN": 6e-21}, "its_range_among_the_hybrids_in_decades": 1.5, "in_HSE06": {"coupling_eV_per_u½Å": 0.028, "coupling_taken_at": "W_Hf–Y_Hf(-3)", "Sommerfeld_factor_at_300_K": 0.0004, "coefficient_at_300_K_cm³_per_s": 2.1e-12, "cross_section_cm²": {"150 K": 2.6e-21, "450 K": 1.9e-18}, "its_activation_energy_near_300_K_eV": 0.15}}, "hole_capture": {"reaction": "W_Hf–Y_Hf(-3) + h⁺ → W_Hf–Y_Hf(-2)", "centre": "attractive", "energy_released_eV": {"HSE06": 5.19, "DD-r²SCAN": 5.65, "HISS": 6.09, "r²SCAN": 4.26}, "barrier_on_the_curves_eV": {"HSE06": "over 2.5", "DD-r²SCAN": "over 2.5", "HISS": "over 2.5", "r²SCAN": "over 2.5"}, "Marcus's_barrier_eV": {"HSE06": "over 2.5", "DD-r²SCAN": "over 2.5", "HISS": "over 2.5", "r²SCAN": 1.89}, "emitted_light_eV": {"HSE06": 3.77, "DD-r²SCAN": 4.23, "HISS": 4.7, "r²SCAN": 2.91}, "its_width_at_0_K_eV": {"HSE06": 0.5, "DD-r²SCAN": 0.51, "HISS": 0.52, "r²SCAN": 0.48}, "doubts_on_the_cross_section": "In HSE06 the capture releases over three times its relaxation energy, where one vibration gives far too little, and other routes usually take over. An attractive centre often captures much faster through its hydrogen-like states.", "direct_multiphonon_cross_section_at_300_K_cm²": {"HSE06": "under 1e-24", "DD-r²SCAN": "under 1e-24", "HISS": "under 1e-24", "r²SCAN": "under 1e-24"}, "in_HSE06": {"coupling_eV_per_u½Å": 0.0053, "coupling_taken_at": "W_Hf–Y_Hf(-3)", "Sommerfeld_factor_at_300_K": 27.0}}, "agreement_between_methods": {"the_level_lies": {"in the gap's upper half": "HSE06, DD-r²SCAN, HISS and r²SCAN"}, "the_lower_barrier_on_the_curves_is": {"the electron's": "HSE06, DD-r²SCAN, HISS and r²SCAN"}, "the_electron's_capture_is": {"not inverted": "HSE06, DD-r²SCAN, HISS and r²SCAN"}, "the_hole's_capture_is": {"inverted": "HSE06, DD-r²SCAN, HISS and r²SCAN"}, "range_of_λ_among_the_hybrids_as_percent_of_its_mean": 2}, "atoms_in_HSE06": {"orbital_that_takes_the_carrier": "By Löwdin's projections at x = 0.5 and one k-point, which can make like atoms differ, it has 38% on W1 (mostly d) and 30% on Zr1 (mostly d), and 7% on the half of the atoms that is furthest from the defect.", "bonds_and_near_distances_that_change_most_Å_from_-2_to_-3": ["Zr3–O2 3.136 → 2.667", "Zr1–W1 3.163 → 2.901", "O7–W1 2.180 → 2.339", "Hf1–O12 2.261 → 2.371", "Zr1–O13 2.113 → 2.201", "Hf1–O14 2.125 → 2.209"], "columns": "atom | place at x = 0, in Å from the defect's middle | move to x = 1, in Å | moments at x = 0 and 1, in μB | Bader charges likewise", "nearest_atoms": ["Y1 | 1.18 1.24 -0.10 | 0.00 -0.03 -0.01 | 0.02 0.02 | 2.27 2.25", "W1 | -1.18 -1.24 0.10 | 0.20 -0.09 0.04 | 2.23 1.58 | 2.07 1.70", "O1 | -0.92 -2.14 1.94 | -0.12 0.07 0.14 | 0.07 0.05 | -1.34 -1.33", "O2 | 0.38 -2.21 -0.88 | -0.15 -0.17 -0.32 | 0.07 0.05 | -1.35 -1.36", "O3 | -0.20 0.19 1.28 | -0.05 0.07 -0.01 | 0.06 0.04 | -1.36 -1.36", "O4 | -2.28 -2.79 -0.83 | 0.03 -0.02 0.09 | 0.07 0.06 | -1.36 -1.35", "O5 | 0.28 3.03 -0.91 | 0.00 -0.01 0.00 | 0.00 0.00 | -1.39 -1.39", "O6 | -0.45 0.12 -1.42 | 0.01 -0.06 0.00 | 0.06 0.05 | -1.38 -1.38", "O7 | -2.78 -0.16 1.12 | 0.00 -0.02 -0.01 | 0.04 0.02 | -1.36 -1.36", "O8 | 3.03 2.29 -0.91 | 0.00 -0.01 0.00 | 0.00 0.00 | -1.38 -1.38", "O9 | 1.79 2.26 1.84 | -0.01 0.00 -0.01 | 0.00 0.00 | -1.37 -1.37", "O10 | 2.35 -0.21 -1.43 | -0.01 -0.02 -0.03 | 0.00 0.00 | -1.41 -1.41", "O11 | 2.52 -0.17 1.20 | 0.01 0.01 -0.03 | 0.00 0.00 | -1.39 -1.40", "Zr1 | 0.91 -1.15 2.48 | -0.07 -0.02 -0.07 | 0.08 -0.04 | 2.70 2.51", "Hf1 | 1.25 -3.85 -0.12 | -0.04 0.12 0.07 | 0.03 0.03 | 2.76 2.71", "Zr2 | -1.77 -3.86 2.47 | -0.02 0.00 0.02 | 0.05 0.03 | 2.71 2.70", "Zr3 | -1.73 -3.76 -2.61 | 0.07 0.06 0.07 | 0.03 0.02 | 2.72 2.72", "O12 | -0.35 -4.84 -1.38 | -0.03 -0.07 0.01 | 0.00 0.00 | -1.39 -1.38", "O13 | 2.27 -0.12 3.73 | 0.01 -0.01 -0.03 | 0.00 0.00 | -1.39 -1.39", "O14 | 2.29 -5.20 -1.39 | -0.03 0.05 0.01 | 0.00 0.00 | -1.39 -1.40"]}, "curves_in_HSE06": {"columns": "x | Q in u½Å | the cell's energy in eV above its own minimum, of W_Hf–Y_Hf(-2) | of W_Hf–Y_Hf(-3). Brackets mark a point that the curve leaves out, as one charge's electrons are changing their state there or before it, and a dash one that wasn't obtained.", "points": ["-1.23 | -5.80 | 2.609 | –", "-0.93 | -4.38 | 1.417 | –", "-0.64 | -3.00 | 0.625 | –", "-0.34 | -1.61 | 0.167 | (0.837)", "0.00 | 0.00 | 0.000 | (0.635)", "0.25 | 1.18 | 0.077 | 0.451", "0.50 | 2.35 | 0.295 | 0.239", "0.75 | 3.53 | 0.643 | 0.069", "1.00 | 4.71 | 1.130 | 0.000", "1.37 | 6.43 | 2.144 | 0.199", "1.62 | 7.64 | 3.109 | 0.627", "1.90 | 8.95 | 4.441 | 1.426", "2.18 | 10.25 | 6.125 | 2.629"]}, "host_crystal": {"primitive_cell_Å": ["0.0000 5.0511 0.0000", "-0.0077 0.0000 5.0781", "5.2654 0.0000 -0.0080"], "supercell_matrix": [[-2, 1, -1], [1, -2, -1], [-1, -2, 1]], "nearest_image_Å": 12.5, "means_over_directions_in_r²SCAN": {"optical_permittivity": 4.88, "static_permittivity": 23.6, "mean_longitudinal_optical_phonon_meV": 83}, "masses_of_one_band_and_valley_in_HSE06": {"electron": {"density_of_states": 1.8, "harmonic_mean": 1.8}, "hole": {"density_of_states": 2.5, "harmonic_mean": 1.7}}}, "notes_on_the_results": {"notes_with_values_in_HSE06_unless_they_name_another_method": ["W_Hf–Y_Hf(-3) is never the lowest charge (a negative U), by at least 0.08 eV: -2 and -4 are equal at 5.11 eV from the valence band's edge.", "In the search for starts this pair at -2 and -3 lay above its separated parts at every Fermi level, so there it isn't bound, and would last only while they can't move."]}, "run_times": ["HSE06 relaxation and search for lower electronic states in our DFT code, 3 runs (144 atoms): 38 to 46 s each on one H100.", "HSE06 in our DFT code: both charges' relaxations, the points of both curves, and the searches for lower electronic states (144 atoms): 357 s on one H100.", "HSE06 relaxation of the perfect supercell, and band edges in the primitive cell, in our DFT code (144 atoms): 24 s on one H200.", "HSE06 electron–phonon couplings with the band edges in our DFT code (144 atoms): 108 s on one H100.", "DD-r²SCAN in our DFT code: both charges' relaxations, the points of both curves, and the searches for lower electronic states (144 atoms): 393 s on one H100.", "DD-r²SCAN relaxation of the perfect supercell, and band edges in the primitive cell, in our DFT code (144 atoms): 24 s on one H200.", "HISS in our DFT code: both charges' relaxations, the points of both curves, and the searches for lower electronic states (144 atoms): 466 s on one H100.", "HISS relaxation of the perfect supercell, and band edges in the primitive cell, in our DFT code (144 atoms): 34 s on one H200.", "r²SCAN in our DFT code: both charges' relaxations, the points of both curves, and the searches for lower electronic states (144 atoms): 2,501 s on 32 vCPUs (Intel Xeon Platinum 8259CL).", "r²SCAN relaxation of the perfect supercell, and band edges in the primitive cell, in our DFT code (144 atoms): 17 s on 32 vCPUs (AMD EPYC)."]}